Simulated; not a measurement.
{"formula": "Mn3(BO3)2", "space_group": "Pnnm", "property": "electric field gradients and quadrupole couplings", "method": {"name": "r²SCAN+U (U = 1.7 eV on Mn)", "program": "dft", "known_error": "In our tests on 74 crystals, none a known magnet or with a U, 83 quadrupole couplings lay typically 10% from the measured ones, but small ones can be far off, and in four salts with nearly degenerate d orbitals Fe's Mössbauer splittings were mostly 1.6 to 3 times too large."}, "notes": ["The gradients are for atoms at rest. Vzz is the tensor's principal value of largest size. A coupling is the size of eQVzz/h, for the isotope's tabulated quadrupole moment Q (Stone, IAEA, INDC(NDS)-0833, 2021). A site's number counts its element's sites in the structure's order.", "The gradients are those of the magnetic state, whose order, uneven filling of the orbitals or slight distortion can give a site a gradient or an asymmetry that the structure's symmetry forbids. Where it makes a site's atoms differ, the largest is given. An NQR line leaves out the hyperfine field of that order, which would split it.", "The remaining notes are on the crystal's structure and ground state.", "A non-collinear magnetic order, of which none was calculated, may be lower.", "In our tests on oxides of divalent Mn or Ni, the gap in r²SCAN with a U was mostly too narrow, by up to 1.8 eV.", "r²SCAN+U can choose the wrong magnetic order, or give one to a crystal that really has none."], "caution": "The crystal's structure or ground state is in some doubt; see the notes after the results.", "structure": {"cell": {"a": 4.653, "b": 5.694, "c": 8.73}, "sites": [["Mn", "2a", 0, 0, 0], ["Mn", "4f", 0, 0.5, 0.1885], ["B", "4g", 0.4614, 0.2575, 0], ["O", "4g", 0.253, 0.6817, 0], ["O", "8h", 0.1886, 0.7129, 0.3653]], "relaxed_in": "r²SCAN+U (U = 1.7 eV on Mn)", "starting_structure": "a measured one from the Crystallography Open Database"}, "values": {"sites": {"Mn1": {"Vzz_1e21_V_per_m2": 5.09, "asymmetry": 0.61, "isotope": "55Mn", "quadrupole_coupling_size_MHz": 40.6, "highest_NQR_line_MHz": 11.5}, "Mn2": {"Vzz_1e21_V_per_m2": 2.52, "asymmetry": 0.37, "isotope": "55Mn", "quadrupole_coupling_size_MHz": 20.1, "highest_NQR_line_MHz": 5.87}, "B": {"Vzz_1e21_V_per_m2": 2.8, "asymmetry": 0.04, "Vzz_axis": "at 88° to its shortest bond (to O)", "isotope": "11B", "quadrupole_coupling_size_MHz": 2.75, "highest_NQR_line_MHz": 1.37}, "O1": {"Vzz_1e21_V_per_m2": -6.12, "asymmetry": 0.7, "isotope": "17O", "quadrupole_coupling_size_MHz": 3.79, "highest_NQR_line_MHz": 1.05}, "O2": {"Vzz_1e21_V_per_m2": -5.29, "asymmetry": 0.75, "isotope": "17O", "quadrupole_coupling_size_MHz": 3.28, "highest_NQR_line_MHz": 0.904}}}, "ground_state": {"method": "r²SCAN+U", "program": "dft", "energy_above_hull_meV_per_atom": 0, "magnetic_order": "antiferromagnetic", "kind_of_order_is_decided_in_this_method": false}, "notes_on_the_results": {"notes": ["By Löwdin's projections, B's p orbital along the axis of Vzz holds 0.55 electrons, and the two across it 0.65 each on average. These counts move charge from anions to cations, so they compare only between sites with like neighbours, and to about 0.03 electron. So small an imbalance says little about the gradient.", "The remaining notes are on the crystal's structure and ground state.", "The magnetic order is undecided, since the lowest states are too close to rank with confidence.", "The gap depends on the order: in r²SCAN+U and on the same k-points, another state, with a net moment of 5.0 μB per formula unit, has a gap that is 0.17 eV narrower."]}, "run_times": {"this_property": ["r²SCAN+U single point with electric field gradients (22 atoms, 192 k-points, spin-polarised): 57 s on 16 vCPUs (AMD EPYC).", "r²SCAN+U single point (22 atoms, 192 k-points, spin-polarised): 61 s on 16 vCPUs (AMD EPYC).", "Together these used 31 vCPU-minutes."]}}